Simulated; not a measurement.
{"formula": "GdCuAs2", "space_group": "P4/nmm", "property": "surface energy and work function", "of": {"face": "(1 0 2)", "termination": "CuAs, with Gd at 0.08 Å beneath it as cut"}, "method": {"name": "r²SCAN on a slab", "program": "dft", "known_error": "In our r²SCAN tests on four faces of Fe and Ni, work functions were 0.25 to 1.0 eV too low, and Fe's mean surface energy matched measurement; other magnets' are untested."}, "notes": ["The slab was started in the crystal's magnetic order, and no other was tried at the face.", "The surface stress is rough: in our test on one face of a metal, it went from 0.8 to 1.9 N/m with the mesh and the thickness.", "The moments are sizes, for each element's outermost atoms, however deep those lie. Each is within a sphere whose radius is about 0.4 of its atom's shortest bond, so a change in that bond at the face changes the value by that alone.", "The slab is bare and stoichiometric. A learned potential (PET-OMat, with Tb for Gd) chose its cut and starting positions, from which r²SCAN relaxed it. A reconstruction may have been missed, and no other thickness was tried.", "The remaining notes are on the crystal's structure and ground state.", "r²SCAN can choose the wrong magnetic order in a metal."], "structure": {"origin_choice": 2, "cell": {"a": 3.904, "c": 9.984}, "sites": [["Gd", "2c", 0.25, 0.25, 0.2632], ["Cu", "2a", 0.75, 0.25, 0], ["As", "2b", 0.75, 0.25, 0.5], ["As", "2c", 0.25, 0.25, 0.8455]], "relaxed_in": "r²SCAN", "starting_structure": "a calculated one from the Materials Project", "slab": {"atoms": 64, "thickness_A": 12.3, "surface_cell": {"a": 3.9, "b": 25.35, "gamma": 90.0}}}, "values": {"surface_energy_J_per_m2": 0.9, "work_function_eV": 3.92, "tensile_surface_stress_averaged_over_directions_N_per_m": -0.1, "outer_atoms_move_out_from_slab_middle_A": {"As": 0.0, "Cu": -0.36}, "moment_within_spheres_of_topmost_atoms_μB": {"Gd": 7.03}, "their_moment_within_spheres_in_the_crystal_μB": {"Gd": 7.04}}, "ground_state": {"method": "r²SCAN", "program": "dft", "energy_above_hull_meV_per_atom": 0, "magnetic_order": "antiferromagnetic"}, "notes_on_the_results": {"notes": ["The cut breaks 12.1 Gd–As (2.97 to 3.07 Å), 12.1 Gd–Cu (3.27 Å), 4.0 As–As (2.76 Å), 4.0 Cu–As (2.49 Å) and 4.0 Cu–Cu (2.76 Å) bonds per nm², for the two new faces together."]}, "run_times": {"this_property": ["The learned potential PET-OMat, first guess at the structure, which DFT may not use (16 atoms): 9 s on 4 vCPUs (AMD EPYC).", "The learned potential PET-OMat, screening and relaxations of candidate slabs, 3 runs (at most 96 atoms): from 40 s (1 face) to 2.8 min (12 faces) on 16 vCPUs (Intel Xeon), summing to 4.4 min.", "r²SCAN relaxation in a fixed cell, 4 runs (spin-polarised, cell with vacuum): from 2.6 min (48 atoms, 20 k-points, 7 steps) to 3.4 min (64 atoms, 20 k-points, 5 steps) on 16 vCPUs (AMD EPYC), summing to 12 min.", "r²SCAN single point, 8 runs (spin-polarised): from 53 s (16 atoms, 714 k-points) to 6.5 min (16 atoms, 924 k-points) on 16 vCPUs (AMD EPYC), summing to 23 min.", "Together these used 11 vCPU-hours.", "These runs were for 4 cuts of its faces together."]}}